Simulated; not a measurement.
{"formula": "Ca6MgZn2", "space_group": "Immm", "property": "orbital make-up of the electronic states", "method": {"name": "r²SCAN, with Löwdin's projections of the states", "program": "our DFT code", "known_error": "In our tests on 61 crystals, our DFT code and VASP agreed within 0.05 eV on a centre and 1 point on a share nine times in ten, but another choice of orbitals often changes a share by 10 to 60% of itself, and typically moves a centre by 0.1 eV, or by 0.3 for an early metal's d and 0.7 for a metal's p."}, "notes": ["Our DFT code projects the states on free atoms' orbitals, made orthogonal by Löwdin's method, and our own script averages over energy, so counts and shares are approximate.", "A shell's centre is the mean energy of the middle 80% of its filled states, over all its element's atoms, and its marks are the means around their 10% and 90% points. Its count includes its share of the bonds, so a formally empty shell has one too.", "In our tests against measurement (in arXiv:1505.05245 and arXiv:2007.11150), r²SCAN put the d states of Zn and Cd 1.6 to 3.2 eV too high.", "Energies are from the Fermi level, and states are counted down to −17 eV. A shell may have gaps between its marks, so its centre is a mean and needn't be a level. Weight in a distant band can pull a mark far out, and the centre too.", "Densities of states are of both spins, and are converged to about 5%, except beside narrow peaks and in dips. Those at the Fermi level are averaged over about 0.1 eV, so beside a steep edge they take in its tail.", "The empty d shell of Ca is projected on for the shares, and not for the counts.", "The d shell of Ca is wide enough to take in part of the neighbours' states, so its weight at the Fermi level can be too high."], "caution": "Some of these results are doubtful; see the notes after them.", "values": {"filled_shells": {"Zn 3d": {"electrons_per_atom": 10.0, "centre_eV": -7.28, "lower_mark_eV": -7.5, "upper_mark_eV": -7.1}}, "states_at_the_fermi_level_per_eV_per_atom": 0.97, "mean_states_per_eV_per_atom_in_ranges_from_the_fermi_level": {"−1.5 to 0 eV": 0.62, "−0.3 to 0 eV": 0.87, "0 to 0.3 eV": 1.01, "0 to 1.5 eV": 0.91}, "shares_at_the_fermi_level_percent": {"Ca 3d": 59, "the rest": 41}, "states_at_the_fermi_level_per_eV_per_atom_of_its_element": {"Ca 3d": 0.85, "Zn 3d": 0.005}}, "structure": {"cell": {"a": 10.064, "b": 10.52, "c": 11.174}, "sites": [["Ca", "8l", 0, 0.1976, 0.2458], ["Ca", "8m", 0.3093, 0, 0.3303], ["Ca", "8n", 0.285, 0.1847, 0], ["Mg", "2a", 0, 0, 0], ["Mg", "2c", 0.5, 0.5, 0], ["Zn", "4g", 0, 0.3314, 0], ["Zn", "4j", 0.5, 0, 0.1139]], "relaxed_in": "r²SCAN", "starting_structure": "a calculated one from the Alexandria database"}, "ground_state": {"method": "r²SCAN", "program": "our DFT code", "energy_above_hull_meV_per_atom": 9, "magnetic_order": "none"}, "notes_on_the_results": {"notes": ["Within 1.5 eV of the Fermi level the density of states, per eV and atom and averaged over about 0.1 eV, is highest (1.26) at +0.55 eV. It stays above half of that from −0.62 to +0.72 eV. Within 1.5 eV of the Fermi level it is lowest (0.34) at the lower end of that range.", "The rest of the states lies in shells that aren't named, such as most elements' outer s, or in no orbital, as between the atoms. At the Fermi level it is so large that the named shells are a poor description. Most metals' empty p shells aren't projected on, so their neighbours' counts and shares take in part of that weight."]}, "run_times": {"this_property": ["Our DFT code, r²SCAN single point with density of states, 2 runs (18 atoms, 5×5×5 k-mesh, 9×9×9 k-mesh for the density of states): 1.8 to 2.3 min each on 16 vCPUs (Intel Xeon).", "Of these, the runs added for the analysis of the shells (methods run: r²SCAN) used 29 vCPU-minutes.", "Of these, the runs added for the analysis of the Fermi level (methods run: r²SCAN) used 37 vCPU-minutes.", "A calculation may also rest on runs that weren't added for it."]}}